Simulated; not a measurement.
{"formula": "KEuP3O9", "space_group": "P-6c2", "property": "orbital make-up of the electronic states", "method": {"name": "r²SCAN, with Löwdin's projections of the states", "program": "our DFT code", "known_error": "In our tests on 61 crystals, our DFT code and VASP agreed within 0.05 eV on a centre and 1 point on a share nine times in ten, but another choice of orbitals often changes a share by 10 to 60% of itself, and typically moves a centre by 0.1 eV, or by 0.3 for an early metal's d and 0.7 for a metal's p."}, "notes": ["Our DFT code projects the states on free atoms' orbitals, made orthogonal by Löwdin's method, and our own script averages over energy, so counts and shares are approximate.", "A shell's centre is the mean energy of the middle 80% of its filled states, over all its element's atoms, and its marks are the means around their 10% and 90% points. Its count includes its share of the bonds, so a formally empty shell has one too.", "Energies are from the valence-band top, and states are counted down to −12 eV, or −17 for K 3p. A shell may have gaps between its marks, so its centre is a mean and needn't be a level. Weight in a distant band can pull a mark far out, and the centre too.", "The shares of the highest filled and the lowest empty state are means over any states that are degenerate with them. Those within 0.3 eV can differ, since a flatter band nearby can outweigh that state.", "The d shell of Eu is wide enough to take in part of the neighbours' states, so its weight in the filled states can be too high.", "These states are calculated without spin–orbit coupling, which would split Eu 4f.", "The remaining notes are on the crystal's structure and ground state.", "r²SCAN can make the volume of a compound of divalent Eu 5% too small.", "r²SCAN puts europium's filled 4f states too high, so the real gap may be much wider than r²SCAN's.", "r²SCAN can choose the wrong magnetic order, or give one to a crystal that really has none."], "caution": "Some of these results are doubtful; see the notes after them.", "structure": {"cell": {"a": 6.933, "c": 10.7}, "sites": [["K", "2a", 0, 0, 0], ["Eu", "2c", "1/3", "2/3", 0], ["P", "6k", 0.4304, 0.0746, 0.25], ["O", "6k", 0.449, 0.3142, 0.25], ["O", "12l", 0.0401, 0.3649, 0.1306]], "relaxed_in": "r²SCAN", "starting_structure": "a guess, made by putting other elements into another crystal's structure, and relaxing or resizing it with learned potentials"}, "values": {"filled_shells": {"K 3p": {"electrons_per_atom": 6.0, "centre_eV": -15.98, "lower_mark_eV": -16.0, "upper_mark_eV": -15.8}, "Eu 5d": {"electrons_per_atom": 0.7, "centre_eV": -8.24, "lower_mark_eV": -10.5, "upper_mark_eV": -6.0}, "Eu 4f": {"electrons_per_atom": 7.0, "centre_eV": -0.07, "lower_mark_eV": -0.1, "upper_mark_eV": 0.0}, "P 3p": {"electrons_per_atom": 0.8, "centre_eV": -9.25, "lower_mark_eV": -10.9, "upper_mark_eV": -7.1}, "O 2p": {"electrons_per_atom": 4.6, "centre_eV": -7.72, "lower_mark_eV": -10.4, "upper_mark_eV": -5.7}}, "shares_within_0.3_eV_of_the_valence_band_top_percent": {"Eu 4f": 99}, "shares_within_0.3_eV_of_the_conduction_band_bottom_percent": {"O 2p": 3, "Eu 5d": 1, "the rest": 96}, "shares_of_the_highest_filled_state_percent": {"Eu 4f": 99, "O 2p": 1, "the rest": 1}, "shares_of_the_lowest_empty_state_percent": {"O 2p": 2, "Eu 5d": 1, "the rest": 97}, "other_spins_edge_below_the_valence_band_top_eV": 5.3, "other_spins_edge_above_the_conduction_band_bottom_eV": 0.11, "top_and_bottom_have_opposite_spins": false}, "ground_state": {"method": "r²SCAN", "program": "our DFT code", "energy_above_hull_meV_per_atom": 38, "magnetic_order": "ferromagnetic", "kind_of_order_is_decided_in_this_method": false}, "notes_on_the_results": {"notes": ["What a shell has below the lowest energy that is counted, as in the 2s bands of N, O and F, is left out, so its count can be short. That limit may run through a band here, so the marks and centres of P 3p and O 2p may depend on it.", "The highest energy at which K 3p holds most of the states is −15.92 eV, and the next band begins 0.20 eV above that.", "The rest of the states lies in shells that aren't named, such as most elements' outer s, or in no orbital, as between the atoms. At the conduction-band bottom it is so large that the named shells are a poor description. Most metals' empty p shells aren't projected on, so their neighbours' counts and shares take in part of that weight.", "The remaining notes are on the crystal's structure and ground state.", "Going by its formulas, the lowest mixture of competing phases holds more trivalent Eu than the crystal does. r²SCAN binds that ion too weakly, and so puts the crystal too low against that mixture.", "The magnetic order is undecided, since the lowest states are too close to rank with confidence.", "The gap depends on the order: in r²SCAN and on the same k-points, another state, with opposed spins and no net moment, has a gap that is 0.07 eV wider."]}, "run_times": {"this_property": ["Our DFT code, r²SCAN single point with density of states (28 atoms, 75 k-points, 486-point k-mesh for the density of states, spin-polarised): 80 s on 16 vCPUs (AMD EPYC)."]}}